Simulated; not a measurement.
{"formula": "K2PtI6", "space_group": "P4/mnc", "property": "band gap", "method": {"name": "HSE06, without phonons or spin–orbit coupling, but for the values that name the coupling", "program": "dft", "known_error": "In our tests on nine compounds of Pd, Pt or Ir without moments, none an oxide, fluoride or chloride, HSE06 missed the measured gap by 0.3 eV on average, either way."}, "notes": ["The change that spin–orbit coupling makes to the gap is from HSE06 made self-consistent with it.", "HSE06's band edges weren't searched for again with the coupling, so its gap with that may really be narrower."], "caution": "The crystal's structure or ground state is in some doubt; see the notes after the results.", "values": {"band_gap_eV": 1.45, "gap_type": "indirect", "valence_top_at": "Γ", "conduction_bottom_at": "M", "least_direct_gap_eV": 1.48, "least_direct_gap_at": "Γ", "band_gap_with_spin_orbit_eV": 1.08, "gap_type_with_spin_orbit": "indirect, but nearly direct", "least_direct_gap_with_spin_orbit_eV": 1.1}, "measured": ["Measured: band gap 1.36 eV (powder).", "Measured: optical gap 1.36 eV (powder)."], "structure": {"cell": {"a": 7.511, "c": 11.8}, "sites": [["K", "4d", 0, 0.5, 0.25], ["Pt", "2a", 0, 0, 0], ["I", "4e", 0, 0, 0.228], ["I", "8h", 0.196, 0.3007, 0]], "relaxed_in": "r²SCAN+rVV10", "starting_structure": "a measured one from the Crystallography Open Database"}, "ground_state": {"method": "r²SCAN+rVV10", "program": "dft", "energy_above_hull_meV_per_atom": 0, "band_gap_eV": 1.02, "band_gap_with_spin_orbit_eV": 0.71, "magnetic_order": "none"}, "notes_on_the_results": {"notes": ["The remaining notes are on the crystal's structure and ground state.", "Learned potentials relaxed some other structures of this formula and put them higher, and DFT didn't calculate them, so one may still be lower.", "The ground state's band edges weren't searched for again with spin–orbit coupling, so its gap with that may be too wide."]}, "run_times": {"this_property": ["HSE06 single point with band energies (18 atoms, 32 k-points, bands at 1 k-point): 36 s on 32 vCPUs (AMD EPYC).", "HSE06 single point (18 atoms, 8 k-points): 15 s on 16 vCPUs (AMD EPYC).", "HSE06+SOC single point (18 atoms, 8 k-points): 58 s on 32 vCPUs (AMD EPYC).", "Together these used 54 vCPU-minutes."]}}